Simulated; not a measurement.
{"formula": "LiCoPO4", "space_group": "C2/c", "property": "orbital make-up of the electronic states", "method": {"name": "r²SCAN+U (U = 2.3 eV on Co), with Löwdin's projections of the states", "program": "our DFT code", "known_error": "In our tests on eleven compounds of Cr to Ni, VASP's U, which acts on other orbitals than our DFT code's, gave the d states 1 to 9 points more of the valence edge, in one made the lowest empty state another band's, and moved the d states' centre up by up to 0.4 eV and the anion's p down by up to 0.6 in the five where those were compared, while another choice of orbitals often changes a share by 10 to 60% of itself."}, "notes": ["Our DFT code projects the states on free atoms' orbitals, made orthogonal by Löwdin's method, and our own script averages over energy, so counts and shares are approximate.", "A shell's centre is the mean energy of the middle 80% of its filled states, over all its element's atoms, and its marks are the means around their 10% and 90% points. Its count includes its share of the bonds, so a formally empty shell has one too.", "What a shell has below the lowest energy that is counted, as in the 2s bands of N, O and F, is left out, so its count can be short.", "Energies are from the valence-band top, and states are counted down to −12 eV. A shell may have gaps between its marks, so its centre is a mean and needn't be a level. Weight in a distant band can pull a mark far out, and the centre too.", "The U lowers the filled states of the shell that it acts on and raises the empty ones, so these figures depend on its size.", "The shares of the highest filled and the lowest empty state are means over any states that are degenerate with them. Those within 0.3 eV can differ, since a flatter band nearby can outweigh that state.", "The rest of the states lies in shells that aren't named, such as most elements' outer s, or in no orbital, as between the atoms. Most metals' empty p shells aren't projected on, so their neighbours' counts and shares take in part of that weight.", "The remaining notes are on the crystal's structure and ground state.", "In our tests on oxides, the gap in r²SCAN with a U missed measured ones by 0.5 eV on average, and was about as often too wide as too narrow.", "r²SCAN+U can choose the wrong magnetic order, or give one to a crystal that really has none.", "With a U, an order of the d orbitals can distort a crystal far more than it really does."], "caution": "The crystal's structure or ground state is in some doubt; see the notes after the results.", "structure": {"cell": {"a": 5.447, "b": 8.168, "c": 6.18, "beta": 90.32}, "sites": [["Li", "4e", 0, 0.3293, 0.25], ["Co", "4a", 0, 0, 0], ["P", "4e", 0, 0.6483, 0.25], ["O", "8f", 0, 0.2469, 0.5459], ["O", "8f", 0.228, 0.4681, 0.7507]], "relaxed_in": "r²SCAN+U (U = 2.3 eV on Co)", "starting_structure": "a calculated one from the Materials Cloud three-dimensional crystals database, as copied in the data set Massive Atomic Diversity"}, "values": {"filled_shells": {"Co 3d": {"electrons_per_atom": 7.2, "centre_eV": -2.47, "lower_mark_eV": -5.4, "upper_mark_eV": -0.4}, "P 3p": {"electrons_per_atom": 1.1, "centre_eV": -5.99, "lower_mark_eV": -6.9, "upper_mark_eV": -3.2}, "O 2p": {"electrons_per_atom": 5.1, "centre_eV": -3.73, "lower_mark_eV": -7.1, "upper_mark_eV": -1.2}}, "shares_within_0.3_eV_of_the_valence_band_top_percent": {"Co 3d": 73, "O 2p": 26, "the rest": 1}, "shares_within_0.3_eV_of_the_conduction_band_bottom_percent": {"Co 3d": 95, "O 2p": 3, "the rest": 1}, "shares_of_the_highest_filled_state_percent": {"Co 3d": 68, "O 2p": 31, "the rest": 1}, "shares_of_the_lowest_empty_state_percent": {"Co 3d": 95, "O 2p": 3, "the rest": 1}}, "ground_state": {"method": "r²SCAN+U", "program": "our DFT code", "energy_above_hull_meV_per_atom": 0, "magnetic_order": "antiferromagnetic"}, "notes_on_the_results": {"notes": ["The remaining notes are on the crystal's structure and ground state.", "The crystal's structure is within 0.1 Å of space group Cmcm.", "The crystal's relaxation began in space group Cmcm with 14 atoms in the primitive cell, and didn't keep that symmetry.", "The electrons with a U may settle in several states, and this is the lowest that a search found in this cell."]}, "run_times": {"this_property": ["Our DFT code, r²SCAN+U single point with density of states (28 atoms, 60 k-points, 630-point k-mesh for the density of states, spin-polarised): 55 s on 16 vCPUs (AMD EPYC)."]}}